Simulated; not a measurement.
{"material": "amorphous Ta₈₅Al₁₅ oxide", "nominal_atomic_percent": {"Al": 4.48, "O": 70.15, "Ta": 25.37}, "how_its_cells_were_made": "The learned potential PET-MAD-S 1.6 cooled 6 melts of about 100 atoms (starting temperature 4200 to 4400 K) at 92 to 97 K/ps, with its pressure corrected to DFT's, to 45% of their starting temperature, and then to 300 K in a few ps. VASP, in r²SCAN+rVV10 without spin, then relaxed each glass's atoms and volume at 0 K. Springs kept the hot anions from pairing. So fast a quench leaves more disorder than a real glass has, and the composition may really crystallise or unmix.", "cell": "Number 4 of 6. One cell's values scatter about the glass's.", "atoms_in_the_cell": {"Al": 4, "O": 71, "Ta": 26}, "structure": {"method": "A learned potential's quench, last relaxed in r²SCAN+rVV10 by our DFT code.", "cubic_cell_side_angstrom": 11.235, "positions_angstrom": {"Al": [[10.78, 8.77, 4.44], [5.06, 10.6, 5.01], [11.12, 2.76, 10.11], [2.15, 10.44, 3.66]], "O": [[4.71, 6.31, 10.38], [1.56, 2.02, 9.46], [9.58, 3.1, 11.17], [4.88, 6.44, 3.88], [0.64, 4.16, 11.02], [2.44, 10.99, 11.05], [6.28, 1.86, 1.91], [3.72, 9.42, 7.63], [0.78, 8.21, 7.5], [0.08, 2.75, 1.81], [1.92, 9.24, 2.38], [3.32, 10.32, 5.06], [6.42, 3.81, 11.2], [5.0, 4.28, 2.4], [0.84, 3.3, 4.54], [1.35, 10.84, 7.15], [3.06, 4.95, 7.74], [10.64, 3.82, 8.76], [7.33, 6.86, 9.64], [3.13, 5.11, 0.73], [5.74, 9.06, 4.66], [9.89, 9.09, 5.91], [7.6, 5.69, 4.31], [10.35, 4.75, 3.18], [5.0, 0.29, 10.26], [3.43, 0.02, 2.48], [8.45, 4.08, 1.96], [6.13, 6.44, 1.19], [5.5, 0.75, 3.99], [7.73, 0.39, 5.27], [3.03, 2.41, 6.81], [7.69, 8.0, 3.14], [7.11, 2.94, 4.19], [9.78, 4.34, 5.48], [3.77, 2.17, 0.77], [7.68, 1.44, 10.42], [3.43, 2.78, 3.63], [9.98, 9.66, 3.17], [1.35, 6.23, 9.38], [6.59, 7.03, 6.34], [0.98, 0.51, 3.67], [10.43, 1.1, 9.86], [2.12, 7.86, 0.04], [9.38, 10.13, 8.42], [8.67, 1.42, 1.87], [10.24, 7.97, 9.65], [11.03, 7.02, 4.4], [2.19, 5.43, 4.07], [4.19, 2.9, 9.31], [5.49, 11.06, 6.66], [8.77, 1.85, 7.53], [4.6, 8.86, 0.79], [5.72, 5.03, 8.09], [1.16, 9.33, 4.81], [7.46, 8.46, 0.34], [2.77, 7.36, 6.35], [7.04, 11.13, 8.52], [3.4, 0.49, 8.48], [8.99, 7.1, 7.51], [9.41, 5.58, 11.18], [9.05, 10.38, 0.22], [5.52, 8.96, 9.41], [0.15, 2.16, 6.87], [8.28, 4.53, 7.59], [5.99, 2.43, 7.08], [0.53, 5.33, 6.57], [9.43, 2.04, 4.1], [4.6, 4.29, 5.63], [7.35, 10.61, 2.63], [0.42, 6.0, 1.4], [9.77, 7.93, 1.18]], "Ta": [[8.92, 0.07, 9.89], [5.01, 10.56, 8.53], [6.41, 7.35, 4.45], [8.49, 4.16, 3.94], [9.86, 3.36, 7.21], [3.45, 1.36, 10.31], [10.42, 4.47, 1.2], [5.14, 5.0, 0.62], [7.31, 6.08, 7.84], [7.53, 1.09, 3.42], [10.1, 8.57, 7.67], [2.26, 9.26, 6.45], [8.58, 9.26, 2.03], [3.95, 4.71, 3.99], [9.01, 7.34, 10.84], [7.15, 1.0, 6.94], [2.79, 9.43, 0.8], [5.75, 7.79, 10.91], [0.36, 5.28, 4.63], [4.51, 3.66, 7.58], [0.01, 2.04, 3.53], [1.72, 1.41, 7.61], [7.81, 2.59, 0.63], [4.39, 1.64, 2.54], [1.81, 6.27, 7.56], [1.65, 5.93, 0.01]]}}, "density": {"method": "The volume that VASP's r²SCAN+rVV10 gave after the learned potential's quench.", "known_error": "It was 4% from the measured density (root mean square) in 45 oxide glasses and dense films.", "g_per_cm3": 6.96}, "thermal_conductivity": {"method": "Calculated by the harmonic theory of Allen and Feldman, in r²SCAN+rVV10 without spin, by our plane-wave PAW DFT code. That relaxed the cell's atoms again at its volume, to 0.003 eV/Å, and found its force constants by perturbation theory, at 500 eV and Γ. They were interpolated to 4×4×4 wavevectors, with the long-ranged forces of the Born charges. A mode's diffusivity sums its couplings to the others by the heat flux, and we gave that sum's delta function a Gaussian's standard deviation of 1.1 meV, which is four spacings of the lower half of the modes. The modes have Bose–Einstein statistics, and the structure is frozen at every temperature. Anharmonicity, the long free paths of sound waves, any electrons' heat and a film's interfaces are left out.", "known_error": "It usually reads low, and it failed its check on films. For about 55 bulk oxide glasses at room temperature, it gave a median 0.8 of the measured value, and 0.65 to 1.1 for eight in ten. About a quarter of those were measured as diffusivities, which we multiplied by our own heat capacities. For 19 oxide and nitride films the median was 0.8 too, but that range was 0.5 to 1.6, and it predicted the changes between one laboratory's films no better than assuming none. In–Zn and In–Ga–Zn oxides read 0.45 to 0.75, and no oxide of Hf or Zr could be checked. Other temperatures are nearly unchecked, and the cold values can be much lower still, as Si₃N₄'s was at 100 K.", "at_300_k_w_per_m_k": 0.65, "along_x_y_and_z_at_300_k_w_per_m_k": [0.608, 0.722, 0.62], "by_temperature_w_per_m_k": {"100 K": 0.353, "150 K": 0.467, "200 K": 0.547, "250 K": 0.606, "300 K": 0.65, "400 K": 0.71, "500 K": 0.746, "600 K": 0.769}}, "dielectric_response": {"method": "Perturbation theory in r²SCAN+rVV10 by our DFT code, on a shifted 2×2×2 mesh, with the ions' part from the harmonic modes at Γ. One soft mode can dominate that part in a cell.", "known_error": "These weren't themselves checked against measurements. In 356 oxide cells both constants were a median 2% above those of a method in VASP, whose static constant erred by about 25% against measured oxides. That one was 1.6 to 1.8 times too high for five of nine films with much La or Zr, and only 0.4 to 0.6 of the four highest measured constants, those of Nb₂O₅, SrTa₂O₆, LaLuO₃ and a bismuth borate.", "electronic_dielectric_constant": 3.98, "static_dielectric_constant": 15.5, "mean_born_charges_e": {"Al": 3.58, "O": -2.38, "Ta": 5.94}}, "run_times": ["r²SCAN+rVV10 relaxation, perturbation theory with a field and Allen–Feldman sums in our DFT code (101 atoms): 605 s on 16 vCPUs (AMD EPYC)."]}